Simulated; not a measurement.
{"formula": "BaCu2Ga2", "space_group": "I4/mmm", "property": "Bader charges", "method": {"name": "r²SCAN, with Bader's analysis of the density", "program": "our DFT code", "known_error": "In our tests on over 100 crystals, our DFT code's and VASP's mean charges of an element differed by 0.01 e in the median, and by about 0.3 e at most, in perchlorates, where our DFT code's match a calculation with all the electrons."}, "notes": ["A Bader charge is not an oxidation state: in a salt it's usually smaller, and in an alloy it also counts how the atoms share the space.", "Our own script averages the atoms' charges, and gives any maximum of the density on a bond between two like atoms of a non-metal or metalloid to those atoms.", "Electrons between the atoms, as in an electride, count as an atom's unless the density has a maximum there."], "caution": "The crystal's structure or ground state is in some doubt; see the notes after the results.", "structure": {"cell": {"a": 4.386, "c": 11.221}, "sites": [["Ba", "2a", 0, 0, 0], ["Cu", "4d", 0, 0.5, 0.25], ["Ga", "4e", 0, 0, 0.3422]], "relaxed_in": "r²SCAN", "starting_structure": "a calculated one from the Open Quantum Materials Database"}, "values": {"mean_charges_e": {"Ba": 1.28, "Cu": -0.38, "Ga": -0.26}, "mean_basin_volumes_Å3": {"Ba": 27.5, "Cu": 17.7, "Ga": 22.5}}, "ground_state": {"method": "r²SCAN", "program": "our DFT code", "energy_above_hull_meV_per_atom": 76, "magnetic_order": "none"}, "notes_on_the_results": {"notes": ["The remaining notes are on the crystal's structure and ground state.", "Another structure of this formula, one from Alexandria in space group C2/c, lies 39 meV per atom below the crystal."]}, "run_times": {"this_property": ["Our DFT code, r²SCAN single point with Bader charges (5 atoms, 864 k-points): 22 s on 4 vCPUs (Intel Xeon)."]}}